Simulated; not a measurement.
{"formula": "LaRh3Si2", "space_group": "Imma", "property": "dilute substitutional solute", "of": {"solute": "P"}, "method": {"name": "r²SCAN supercell, relaxed in a fixed cell and corrected for its strain", "program": "our DFT code", "known_error": "In pure non-magnetic metals, plain r²SCAN missed 22 measured heats of solution by 0.13 eV on average and up to 0.5, 32 changes of volume by 0.6 Å³ and up to 3.8, with transition metals' the worst, and 18 bindings with a vacancy by 0.07 eV and up to 0.2, and all three heats at saturation were 0.3 to 0.7 eV too high; no compound was checked."}, "notes": ["One atom of P took the place of one of Si or La or Rh in a supercell of 60 atoms that repeats every 9.8 Å, and the atoms were relaxed in the fixed cell. Each of four unlike sites was calculated.", "An element's sites are numbered in the order in which the structure lists them."], "values": {"replaces": "Si", "heat_of_solution_from_its_element_eV": -2.13, "chemical_potential_of_the_replaced_atom_for_that_heat_from_its_element_eV": -2.19, "heat_of_solution_at_saturation_eV": 0.2, "change_of_volume_Å3_per_solute_atom": -1.3}, "structure": {"cell": {"a": 7.143, "b": 9.804, "c": 5.628}, "sites": [["La", "4e", 0, 0.25, 0.7096], ["Rh", "4c", 0.25, 0.25, 0.25], ["Rh", "8f", 0.2837, 0, 0], ["Si", "8h", 0, 0.0776, 0.1975]], "relaxed_in": "r²SCAN", "starting_structure": "a calculated one from the Materials Project"}, "ground_state": {"method": "r²SCAN", "program": "our DFT code", "energy_above_hull_meV_per_atom": 0, "magnetic_order": "none"}, "notes_on_the_results": {"notes": ["Its heat of solution on Si is −2.13 eV, counted from black P (space group Cmce; measured enthalpies usually start from red P or else from white P, which lies higher), so dissolving it gives off heat. That is for the growth of the host that favours the solute most, with a chemical potential, counted from the element at 0 K, of −2.19 eV for Si, in equilibrium with solid LaRh₂ from the Materials Project and solid La₂Rh₁₂Si₇ from Alexandria. The heat would be 0.81 eV on La, 1.63 eV on Rh1 and 2.13 eV on Rh2, in the growth that favours each. So those differences needn't be site preferences. The P prefers the site of Si to that of La by 3.15 eV where the host is grown poorest in Si, the site of Si to that of La by 1.44 eV where it is poorest in La, and the site of Si to that of Rh1 by 2.93 eV where it is poorest in Rh. At saturation the heat on Si is 0.20 eV, with chemical potentials, counted from the elements at 0 K, of −2.11 eV for P and −1.97 eV for Si, in equilibrium with solid La₇Rh₁₇P₁₂ (structure by analogy) and solid La₂Rh₁₂Si₇ from Alexandria. That heat depends on how stable solid La₇Rh₁₇P₁₂ and solid La₂Rh₁₂Si₇ really are, for which only a predicted structure was used. The higher the heat at saturation, the less dissolves.", "With the P on Si, relaxing moves the nearest atoms: 6 Rh by 0.04 Å inwards on average; 1 Si by 0.09 Å outwards. The P ends 0.03 Å off the site, and as nearest neighbours has 6 Rh at 2.39 to 2.43 Å and 1 Si at 2.78 Å. By the cell's stress and the host's bulk modulus, each atom of P would shrink the crystal by 1.3 Å³, or 8% of a mean atom's volume. This state has no moments, and no run started with one on the solute.", "On La the P would change the volume by −4.1 Å³, ends 0.87 Å off the site, and has 4 Rh at 2.43 to 2.48 Å and 1 Si at 2.61 Å. On Rh1 it would change the volume by +4.5 Å³, and has 4 Si at 2.36 to 2.81 Å, 4 Rh at 2.49 to 3.19 Å and 2 La at 3.16 Å. On Rh2 it would change the volume by +5.2 Å³, ends 0.51 Å off the site, and has 3 Si at 2.28 to 2.59 Å and 2 Rh at 2.43 to 2.47 Å.", "No site between the atoms was calculated. Each cell was relaxed again after the P had been pushed 0.3 Å off its place, so that no symmetry could hold it. That lowered the cell's energy by 0.14 eV for the lone P on La and 0.09 eV for the lone P on Rh1, and the results above are for those forms. A lower form may still have been missed. Zero-point motion and the entropy of vibrations are left out.", "The remaining notes are on the crystal's structure and ground state.", "An estimate puts this formula's other structure higher. It rests on a stored DFT result in ABINIT's r²SCAN, shifted by a fit to the scale of our DFT code's r²SCAN. Only the shift depends on a structure that a learned potential relaxed."]}, "run_times": {"this_property": ["Choice of a supercell: 3 s on 16 vCPUs (AMD EPYC).", "Our DFT code, r²SCAN single point, 15 runs: from 17 s (12 atoms, 800 k-points) to 5.1 min (60 atoms, 160 k-points) on 16 vCPUs (AMD EPYC), summing to 33 min.", "Our DFT code, r²SCAN relaxation in a fixed cell, 14 runs (60 atoms, 18 k-points): from 33 s (5 steps) to 97 s (8 steps) on 16 vCPUs (AMD EPYC), summing to 14 min.", "Together these used 13 vCPU-hours.", "Its runs, timed or not, include those on the perfect crystal, but not any shared ones behind its elements' energies and its competing phases."]}}